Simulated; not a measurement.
{"formula": "NbO2", "space_group": "I4_1/a", "property": "the electronic and static permittivities, Born charges and optical vibrations at Γ", "method": {"name": "the dielectric response, starting from the crystal as relaxed in revPBE+D3", "program": "our DFT code", "run_in": "revPBE+D3", "as_run": ["Our DFT code calculated the response to a field and the vibrations at Γ by perturbation theory in revPBE+D3, for the relaxed crystal."], "by_quantity": ["birefringence: revPBE+D3, of the electrons alone, at long wavelengths; in size", "refractive index: revPBE+D3, of the electrons alone, at long wavelengths"], "in_general": "Perturbation theory gives the electronic permittivity and, except in most magnets, the Born charges. Where it can't take the ground state's functional, another stands in. Harmonic vibrations give the ions' part. Against measurements, r²SCAN's electronic permittivity was typically 5% off (HSE06's 2%), at worst 31% high or 66% low, and the top frequency 3%. Across 120 crystals, r²SCAN's static permittivity was typically 4% off below 20, and 21% above. Our DFT code gives the electrons' response and force constants. A repeat uses VASP. Our own scripts take slopes where runs give only forces or Berry phases, impose symmetry and sum rules, find the modes, and apply Gonze and Lee's formulas.", "caveats": ["In our tests r²SCAN's ε∞ was 7% above measurement in GaAs, but 29% in Cu₂O, whose band edge has d states."]}, "notes": ["Our DFT code calculated the response to a field and the vibrations at Γ by perturbation theory in revPBE+D3, for the relaxed crystal."], "caution": "Some of these results are doubtful; see the notes after them.", "structure": {"origin_choice": 2, "cell": {"a": 13.694, "c": 6.012}, "sites": [["Nb", "16f", 0.113, 0.1235, 0.4735], ["Nb", "16f", 0.125, 0.3839, 0.2201], ["O", "16f", 0.013, 0.3736, -0.0144], ["O", "16f", 0.0269, 0.3763, 0.5055], ["O", "16f", 0.1249, 0.0235, 0.7482], ["O", "16f", 0.1254, 0.0127, 0.2569]], "relaxed_in": "revPBE+D3", "starting_structure": "a measured one from the Crystallography Open Database"}, "values": {"electronic_permittivity": 12.55, "static_permittivity": 40.9, "refractive_index": 3.543, "birefringence": 0.256, "lowest_optical_vibration_at_Γ_in_cm⁻¹": 68, "highest_vibration_at_Γ_without_the_longitudinal_shift_in_cm⁻¹": 754, "highest_vibration_at_Γ_with_the_longitudinal_shift_in_cm⁻¹": 754}, "notes_on_the_results": {"notes": ["Electronic permittivity ε∞, with the ions held: 13.15 in the plane of a and b and 11.36 along c, with a mean of 12.55. Well below the gap and above the vibrations, the mean gives a refractive index of 3.543, and the birefringence is 0.256, with the lower index for a field along c. In revPBE+D3, whose gaps are usually too narrow, the least direct gap is only 0.62 eV, so the index and the figures that follow from it may be too large. In our tests r²SCAN's ε∞ was 7% above measurement in GaAs, but 29% in Cu₂O, whose band edge has d states.", "Born charges in e, as means over directions: Nb1 +5.69 (principal values +3.82, +5.19 and +8.07), Nb2 +4.35 (principal values +1.92, +2.91 and +8.22), O1 −1.94 (principal values −4.17, −1.43 and −0.22), O2 −2.72 (principal values −4.20, −2.85 and −1.11), O3 −3.05 (principal values −5.01, −3.01 and −1.13), O4 −2.33 (principal values −5.05, −1.40 and −0.55).", "Static permittivity, with the ions free and the cell held: 48.7 in the plane of a and b and 25.4 along c, with a mean of 40.9. Of the 28.4 that the ions add to the mean, 12.0 comes from the vibration at 118 cm⁻¹ (kinetic energy 68% Nb and 32% O), 3.58 from that at 232 cm⁻¹ (91% O) and 2.96 from that at 311 cm⁻¹ (76% O and 24% Nb). The lowest vibration that adds 0.1 or more is at 84 cm⁻¹ (54% Nb and 46% O), and adds 0.95. The polar vibrations' mean frequency, weighted by what each adds and taken over inverse squares, is 153 cm⁻¹.", "Optical vibrations at Γ, without the longitudinal shift, run from 68 to 754 cm⁻¹, and number 141. The lowest one's kinetic energy is 87% Nb and 13% O, and the highest one's 98% O. With the field that a long polar wave brings, the polar vibrations reach 744 cm⁻¹ at most, so the highest frequency is still the 754 of one that isn't polar."], "on_the_method": {"caveats": ["In revPBE+D3, whose gaps are usually too narrow, the least direct gap is only 0.62 eV, so the index and the figures that follow from it may be too large."]}}, "run_times": {"this_calculation": ["Our DFT code, revPBE+D3 DFPT Γ-point phonons, permittivity and Born charges with their ground state (48 atoms, 81 k-points, 160-point k-mesh for the field's response in a reduced basis): 56 min on 32 vCPUs (Intel Xeon)."]}}